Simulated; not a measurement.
{"series": "Responses to fields and strains: Hf0.5Zr0.5O2 with 2n Al on cation sites and n anion vacancies, in a cell of 32 formula units, as a (001) film at +2% strain", "what_changes": "the number n", "about": "These values are gathered from the members' own records, and the series may have further members that aren't given here. A pair of members is compared in the methods that have both. The methods disagree on it if two put it in opposite orders, each by more than any stated margin, and it's otherwise too close to tell if one is within that margin. Signs are counted likewise. A percentage is null where the mean size is within the margin. Agreement between methods doesn't show that they're right.", "quantities": [{"quantity": "the polar phase's static permittivity normal to the film", "methods_and_checks": ["DFT, for one domain at 0 K, from structures that the learned potential PET-MAD proposed. Each functional has its own relaxations. Against measurements, the static permittivity of stress-free cells in r²SCAN+rVV10 had errors of −31 to +145% (8 values) in HfO2 and its alloys and −11 to +27% (6 values) in ZrO2 and its alloys."], "members": [{"member": "n = 0 (Hf16Zr16O64)", "r²SCAN+rVV10": 25.7, "r²SCAN": 26.9, "PBEsol": 26.7, "LDA": 24.6}, {"member": "n = 1 (Hf15Zr15Al2O63)", "r²SCAN+rVV10": 30.3, "PBEsol": 30.7, "LDA": 29.3}, {"member": "n = 2 (Hf14Zr14Al4O62)", "note": "No value in r²SCAN+rVV10. It relaxed to a structure nearer to the tetragonal phase."}], "agreement": {"margin": 0.3, "all methods": {"on_each_member's_sign": {"agree": 2, "disagree": 0}, "on_each_pair's_order": {"agree": 1, "disagree": 0}}, "PBEsol against r²SCAN+rVV10": {"on_each_member's_sign": {"agree": 2, "disagree": 0}, "on_each_pair's_order": {"agree": 1, "disagree": 0}, "mean_difference": 0.7, "mean_absolute_difference_as_percent_of_the_mean_size": 2.5, "mean_absolute_difference_in_changes_between_members_as_percent_of_their_mean_size": 13.0}, "LDA against r²SCAN+rVV10": {"on_each_member's_sign": {"agree": 2, "disagree": 0}, "on_each_pair's_order": {"agree": 1, "disagree": 0}, "mean_difference": -1.05, "mean_absolute_difference_as_percent_of_the_mean_size": 3.7, "mean_absolute_difference_in_changes_between_members_as_percent_of_their_mean_size": 2.2}}}, {"quantity": "the polar phase's e33, in C/m²", "methods_and_checks": ["DFT, for one domain at 0 K, from structures that the learned potential PET-MAD proposed. Each functional has its own relaxations. Signs are for an axis along the polarisation, as counted from the fluorite structure. This quantity wasn't checked against measurements in HfO2 or ZrO2."], "members": [{"member": "n = 0 (Hf16Zr16O64)", "r²SCAN+rVV10": -2.15, "r²SCAN": -2.11, "PBEsol": -2.08, "LDA": -2.17}, {"member": "n = 1 (Hf15Zr15Al2O63)", "r²SCAN+rVV10": -1.81, "PBEsol": -1.77, "LDA": -1.81}, {"member": "n = 2 (Hf14Zr14Al4O62)", "note": "No value in r²SCAN+rVV10. It relaxed to a structure nearer to the tetragonal phase."}], "agreement": {"margin": 0.015, "all methods": {"on_each_member's_sign": {"agree": 2, "disagree": 0}, "on_each_pair's_order": {"agree": 1, "disagree": 0}}, "PBEsol against r²SCAN+rVV10": {"on_each_member's_sign": {"agree": 2, "disagree": 0}, "on_each_pair's_order": {"agree": 1, "disagree": 0}, "mean_difference": 0.055, "mean_absolute_difference_as_percent_of_the_mean_size": 2.8, "mean_absolute_difference_in_changes_between_members_as_percent_of_their_mean_size": 8.8}, "LDA against r²SCAN+rVV10": {"on_each_member's_sign": {"agree": 2, "disagree": 0}, "on_each_pair's_order": {"agree": 1, "disagree": 0}, "mean_difference": -0.01, "mean_absolute_difference_as_percent_of_the_mean_size": 0.5, "mean_absolute_difference_in_changes_between_members_as_percent_of_their_mean_size": 5.9}}}, {"quantity": "the polar phase's d33 with its plane clamped, in pm/V", "methods_and_checks": ["DFT, for one domain at 0 K, from structures that the learned potential PET-MAD proposed. Each functional has its own relaxations. Signs are for an axis along the polarisation, as counted from the fluorite structure. This quantity wasn't checked against measurements in HfO2 or ZrO2."], "members": [{"member": "n = 0 (Hf16Zr16O64)", "r²SCAN+rVV10": -6.04, "r²SCAN": -5.87, "PBEsol": -6.06, "LDA": -6.19}, {"member": "n = 1 (Hf15Zr15Al2O63)", "note": "Its own record lists a doubt. The polar phase's softest strain has a modulus of 26 GPa in r²SCAN+rVV10, 28 GPa in PBEsol and 43 GPa in LDA, so the constants d that involve it are uncertain.", "r²SCAN+rVV10": -5.04, "PBEsol": -5.12, "LDA": -5.05}, {"member": "n = 2 (Hf14Zr14Al4O62)", "note": "No value in r²SCAN+rVV10. It relaxed to a structure nearer to the tetragonal phase."}], "agreement": {"margin": 0.05, "all methods": {"on_each_member's_sign": {"agree": 2, "disagree": 0}, "on_each_pair's_order": {"agree": 1, "disagree": 0}}, "PBEsol against r²SCAN+rVV10": {"on_each_member's_sign": {"agree": 2, "disagree": 0}, "on_each_pair's_order": {"agree": 1, "disagree": 0}, "mean_difference": -0.05, "mean_absolute_difference_as_percent_of_the_mean_size": 0.9, "mean_absolute_difference_in_changes_between_members_as_percent_of_their_mean_size": 6.0}, "LDA against r²SCAN+rVV10": {"on_each_member's_sign": {"agree": 2, "disagree": 0}, "on_each_pair's_order": {"agree": 1, "disagree": 0}, "mean_difference": -0.08, "mean_absolute_difference_as_percent_of_the_mean_size": 1.4, "mean_absolute_difference_in_changes_between_members_as_percent_of_their_mean_size": 14.0}}}, {"quantity": "the monoclinic phase's static permittivity normal to the film, with its long axis (when stress-free) in the film's plane and its twofold axis in the film's plane", "methods_and_checks": ["DFT, for one domain at 0 K, from structures that the learned potential PET-MAD proposed. Each functional has its own relaxations. Against measurements, the static permittivity of stress-free cells in r²SCAN+rVV10 had errors of −31 to +145% (8 values) in HfO2 and its alloys and −11 to +27% (6 values) in ZrO2 and its alloys."], "members": [{"member": "n = 0 (Hf16Zr16O64)", "r²SCAN+rVV10": 20.9, "r²SCAN": 21.4, "PBEsol": 22.1, "LDA": 21.0}, {"member": "n = 1 (Hf15Zr15Al2O63)", "r²SCAN+rVV10": 20.4, "r²SCAN": 20.7, "PBEsol": 21.3, "LDA": 20.3}, {"member": "n = 2 (Hf14Zr14Al4O62)", "r²SCAN+rVV10": 19.2, "PBEsol": 20.7}], "agreement": {"margin": 0.2, "all methods": {"on_each_member's_sign": {"agree": 3, "disagree": 0}, "on_each_pair's_order": {"agree": 3, "disagree": 0}}, "PBEsol against r²SCAN+rVV10": {"on_each_member's_sign": {"agree": 3, "disagree": 0}, "on_each_pair's_order": {"agree": 3, "disagree": 0}, "mean_difference": 1.2, "mean_absolute_difference_as_percent_of_the_mean_size": 6.0, "mean_absolute_difference_in_changes_between_members_as_percent_of_their_mean_size": 35.3}, "r²SCAN against r²SCAN+rVV10": {"on_each_member's_sign": {"agree": 2, "disagree": 0}, "on_each_pair's_order": {"agree": 1, "disagree": 0}, "mean_difference": 0.4, "mean_absolute_difference_as_percent_of_the_mean_size": 1.9, "mean_absolute_difference_in_changes_between_members_as_percent_of_their_mean_size": 40.0}, "LDA against r²SCAN+rVV10": {"on_each_member's_sign": {"agree": 2, "disagree": 0}, "on_each_pair's_order": {"agree": 1, "disagree": 0}, "mean_difference": 0.0, "mean_absolute_difference_as_percent_of_the_mean_size": 0.5, "mean_absolute_difference_in_changes_between_members_as_percent_of_their_mean_size": 40.0}}}]}